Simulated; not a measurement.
{"formula": "Ag14AuZn", "space_group": "Amm2", "property": "electric field gradients and quadrupole couplings", "method": {"name": "r²SCAN", "program": "dft", "known_error": "In our tests on 74 crystals, 83 quadrupole couplings of various elements lay typically 10% from the measured ones, and within 25% four times in five, though small ones can be far off."}, "notes": ["Spin–orbit coupling is left out, which can move the gradients at and beside Au. In our tests it moved some heavy elements' by next to nothing, and Bi's in Bi₂Se₃ by over half."], "caution": "Some of these results are doubtful; see the notes after them.", "values": {"sites": null}, "structure": {"cell": {"a": 9.475, "b": 5.751, "c": 10.048}, "sites": [["Ag", "2a", 0, 0, 0], ["Ag", "2a", 0, 0, 0.4992], ["Ag", "4c", 0.2479, 0, 0.6652], ["Ag", "4c", 0.2517, 0, 0.1665], ["Ag", "4d", 0, 0.2491, 0.2506], ["Ag", "4e", 0.5, 0.2499, 0.5819], ["Ag", "8f", 0.2529, 0.248, 0.4151], ["Au", "2b", 0.5, 0, 0.831], ["Zn", "2b", 0.5, 0, 0.3307]], "relaxed_in": "r²SCAN", "starting_structure": "a calculated one from the Alexandria database"}, "ground_state": {"method": "r²SCAN", "program": "dft", "energy_above_hull_meV_per_atom": 14, "magnetic_order": "none"}, "notes_on_the_results": {"notes": ["The gradients are for atoms at rest. Vzz is the tensor's principal value of largest size, in 10²¹ V/m², and η its asymmetry. C_Q is the size of eQVzz/h, for ¹⁹⁷Au, which has spin 3/2 and Q = +547 mb (Stone, IAEA, INDC(NDS)-0833, 2021). A site's number counts its element's sites in the structure's order. None is given as a value, since a gradient at Au didn't settle.", "The gradient at Au didn't settle, since its Vzz of about +5.38 changes by 1.39 on a coarser mesh of k-points.", "Vzz at other sites: Ag1 +0.43, Ag2 −0.58, Ag3 −1.57, Ag4 −0.67 (with η = 0.95, so of unsure sign), Ag5 +0.26, Ag6 −2.64 (with η = 0.95, so of unsure sign), Ag7 −1.87, Zn −0.59 (with η = 0.82, so of unsure sign). Vzz at Ag1, Ag2, Ag4, Ag5 and Zn is unsure, since it changes much with the k-points.", "At another element's site that isn't called unsure, a coarser mesh of k-points may change the gradient by up to a quarter, or by 0.04 × 10²¹ V/m² where it is small."]}, "run_times": {"this_property": ["r²SCAN single point with electric field gradients, 2 runs (16 atoms, 800 eV cutoff): 1.8 min (400 k-points) and 4.4 min (847 k-points) on 16 vCPUs (Intel Xeon)."]}}